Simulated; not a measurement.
{"formula": "Sc5Sb4As", "space_group": "I4/mmm", "property": "orbital make-up of the electronic states", "method": {"name": "r²SCAN, with Löwdin's projections of the states", "program": "our DFT code", "known_error": "In our tests on 61 crystals, our DFT code and VASP agreed within 0.05 eV on a centre and 1 point on a share nine times in ten, but another choice of orbitals often changes a share by 10 to 60% of itself, and typically moves a centre by 0.1 eV, or by 0.3 for an early metal's d and 0.7 for a metal's p."}, "notes": ["Our DFT code projects the states on free atoms' orbitals, made orthogonal by Löwdin's method, and our own script averages over energy, so counts and shares are approximate.", "A shell's centre is the mean energy of the middle 80% of its filled states, over all its element's atoms, and its marks are the means around their 10% and 90% points. Its count includes its share of the bonds, so a formally empty shell has one too.", "Energies are from the Fermi level, and states are counted down to −17 eV. A shell may have gaps between its marks, so its centre is a mean and needn't be a level. Weight in a distant band can pull a mark far out, and the centre too.", "Densities of states are of both spins, and are converged to about 5%, except beside narrow peaks and in dips. Those at the Fermi level are averaged over about 0.1 eV, so beside a steep edge they take in its tail.", "The rest of the states lies in shells that aren't named, such as most elements' outer s, or in no orbital, as between the atoms. Most metals' empty p shells aren't projected on, so their neighbours' counts and shares take in part of that weight.", "The d shell of Sc is wide enough to take in part of the neighbours' states, so its weight in the filled states and at the Fermi level can be too high.", "These states are calculated without spin–orbit coupling, which would split Sb 5p."], "values": {"filled_shells": {"Sc 3d": {"electrons_per_atom": 1.8, "centre_eV": -2.21, "lower_mark_eV": null, "upper_mark_eV": -1.0}, "Sb 5s": {"electrons_per_atom": 1.6, "centre_eV": -9.33, "lower_mark_eV": -10.1, "upper_mark_eV": -8.0}, "Sb 5p": {"electrons_per_atom": 4.0, "centre_eV": -2.48, "lower_mark_eV": -4.1, "upper_mark_eV": -1.2}, "As 4s": {"electrons_per_atom": 1.6, "centre_eV": -10.74, "lower_mark_eV": -11.2, "upper_mark_eV": -9.6}, "As 4p": {"electrons_per_atom": 4.1, "centre_eV": -2.63, "lower_mark_eV": -4.0, "upper_mark_eV": -1.5}}, "states_at_the_fermi_level_per_eV_per_atom": 0.14, "mean_states_per_eV_per_atom_in_ranges_from_the_fermi_level": {"−1.5 to 0 eV": 0.37, "−0.3 to 0 eV": 0.14, "0 to 0.3 eV": 0.13, "0 to 1.5 eV": 0.47}, "shares_at_the_fermi_level_percent": {"Sc 3d": 67, "Sb 5p": 25, "As 4p": 4, "the rest": 4}, "states_at_the_fermi_level_per_eV_per_atom_of_its_element": {"Sc 3d": 0.18, "Sb 5s": 0.001, "Sb 5p": 0.086, "As 4s": 0.0, "As 4p": 0.052}}, "structure": {"cell": {"a": 4.11, "c": 28.991}, "sites": [["Sc", "2a", 0, 0, 0], ["Sc", "4e", 0, 0, 0.2006], ["Sc", "4e", 0, 0, 0.4063], ["Sb", "4e", 0, 0, 0.0993], ["Sb", "4e", 0, 0, 0.3023], ["As", "2b", 0, 0, 0.5]], "relaxed_in": "r²SCAN", "starting_structure": "a calculated one from the Alexandria database"}, "ground_state": {"method": "r²SCAN", "program": "our DFT code", "energy_above_hull_meV_per_atom": 26, "magnetic_order": "none"}, "notes_on_the_results": {"notes": ["Part of Sc 3d lies far down, among the s bands, which pull its lower mark down to −6.3 eV, so that isn't given as a value.", "Within 1.5 eV of the Fermi level the density of states, per eV and atom and averaged over about 0.1 eV, is highest (1.07) at the upper end of that range. Within 1.5 eV of the Fermi level it is lowest (0.12) at +0.10 eV."]}, "run_times": {"this_property": ["Our DFT code, r²SCAN single point with density of states (10 atoms, 9×9×9 k-mesh, 16×16×16 k-mesh for the density of states): 48 s on 16 vCPUs (AMD EPYC)."]}}